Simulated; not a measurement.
{"material": "amorphous SiO₂/largely crystalline HfO₂ with an oxide layer of 50% Ce and 50% Dy", "family": "dipole layers between amorphous silica and largely crystalline hafnia", "design": {"dopant": "Ce", "codopant": "Dy", "share": 50}, "added_cations_1e14_per_cm2": {"Ce": 3.63, "Dy": 3.63}, "method": "Learned potentials made this structure. NEP89 quenched the two films, and PET-MAD relaxed them, and then, with every mass set to 25 u, melted the middle of the stack at 5000 K, held it at 3200 K for 4.5 ps, cooled it to 1400 K in 9 ps and then to 100 K, and relaxed it. r²SCAN in our DFT code at 500 eV (PAW, Γ point, dipole correction) then relaxed it for up to 12 steps, towards 0.12 eV/Å. Atoms tagged 0 stayed where the potentials put them, and those tagged 2 moved as one body. The undoped stacks' and crystalline oxides' values were calculated beforehand in our DFT code, with the same PAW files. A threshold shift is the vacuum step of a blank, which is the same stack with a layer of HfO₂, less this stack's. The learned potential is poor for open 4f shells, so it melted Y in place of Dy, and only the DFT relaxation tells the two apart. There Dy is trivalent, with its 4f electrons held in the core, so their levels are left out of the gap.", "check_against_measurements": "This method missed its check: for six elements, differences between mean shifts were 0.32 V off, where 0.25 was allowed and predicting no change gives 0.44. That supports a large change's direction, and not its size. The other quantities are unchecked. No measured shift was compared for Ce. Measured with Dy alone, in other stacks: about −0.25 V from a 1 nm cap, of which an unknown share reached the interface (Van Elshocht et al., Journal of Vacuum Science and Technology B 27, 209, 2009).", "limits": "There is no silicon channel, gate metal or fixed charge, and the layer was put at the interface by hand. The potentials have no explicit long-range electrostatics. PET-MAD's energies favour large dipoles more than r²SCAN's do, so it probably exaggerates differences between layers. The slab's free faces can set its gap. The melt's height is fixed by an assumed volume for each oxide, which the added thickness mostly repeats.", "note": "This is one small glass. Its step scatters from glass to glass by 0.6 to 1.2 V, depending on the layer, so only the mean of many is a prediction. A state's shares are as our DFT code divides it among the atoms, and another division would give other shares.", "caution": "Some of these results are doubtful; see the notes after them.", "zero_of_the_shifts": "The blank only adds HfO₂ to HfO₂, which should shift nothing, yet its vacuum step lies 0.26 ± 0.05 V from that of the stack with no layer, for an unknown cause. So the zero of these shifts is unsure by about that much, and those from the blank were mostly more negative than the measured ones.", "threshold_shift_of_all_cells_V": {"mean": -0.493, "standard_error": 0.064, "cells": 121, "mean_from_the_stack_with_no_layer": -0.224}, "left_out_of_the_mean_because": "the gap was under 0.2 eV", "r2SCAN": {"vacuum_step_hafnia_less_silica_eV": -0.154, "slab_gap_eV": 0.073, "highest_filled_state_shares": {"Si": 0.0, "O": 0.94, "Hf": 0.06, "Dy": 0.0, "Ce": 0.0}, "lowest_empty_state_shares": {"Si": 0.0, "O": 0.04, "Hf": 0.0, "Dy": 0.0, "Ce": 0.96}, "threshold_shift_V": -1.32, "largest_force_left_eV_per_angstrom": 0.556, "dopants": {"Ce": {"effective_coordination_number": 4.44, "oxygen_bond_angstrom": 2.197, "share_of_its_oxygens_on_Si": 0.68, "share_of_its_oxygens_on_Hf": 0.32}, "Dy": {"effective_coordination_number": 5.05, "oxygen_bond_angstrom": 2.253, "share_of_its_oxygens_on_Si": 0.53, "share_of_its_oxygens_on_Hf": 0.53}}, "Si_O_Si_bridges": 39, "oxygens_on_one_Si": 18, "O_O_bonds": 0}, "structure_from_the_learned_potentials": {"cell_angstrom": [10.5, 10.5, 29.0], "elements": "Si Si O O O O O Si O O Si O O O Si O O O Si O O Si Si O O O O Si O O O O Si O Si O Si O Si O O O O O Si O Si Si Si O O Si Si O O O O O O Si O O O O O Si O Si Si O Si O O O O Hf O Hf Hf Hf O O O O O O Hf Hf Hf O O O Hf Hf Hf O O O O O Hf O O O O Hf Hf O O Hf O Hf O O O Hf Hf O O O Hf Hf O O Hf O Hf Hf O Hf O Hf O O O O O O O O O O O O O O O Dy Dy Dy Ce O O O O Ce O Ce O Ce Dy O O O O O", "tags": "0001110101000000110010010001101100011110110111111000000001011011000101102221221221121121121221121121222211112222121212121211112221221111111122221111111111111111111111", "positions_angstrom": [[7.484, 8.54, 6.104], [7.099, 0.85, 6.093], [1.597, 6.34, 5.762], [5.636, 9.369, 12.305], [2.014, 5.394, 13.905], [6.542, 2.883, 11.81], [4.735, 9.194, 8.771], [3.012, 0.423, 15.482], [6.748, 2.186, 5.226], [0.091, 0.088, 11.558], [2.865, 2.581, 6.229], [6.34, 3.605, 7.337], [8.898, 7.745, 6.151], [1.711, 3.65, 5.792], [1.023, 4.974, 6.403], [5.766, 0.5, 6.992], [1.878, 7.558, 12.415], [9.839, 2.595, 11.473], [5.43, 6.338, 5.868], [4.28, 2.982, 5.589], [6.42, 0.422, 9.516], [6.027, 9.98, 8.243], [9.657, 0.68, 7.923], [10.189, 2.382, 14.339], [5.428, 6.012, 7.483], [2.886, 7.628, 7.719], [1.308, 4.886, 8.005], [6.365, 4.074, 12.967], [1.41, 6.216, 10.283], [9.919, 5.189, 6.212], [8.128, 9.669, 11.268], [10.347, 8.184, 10.737], [6.574, 5.019, 8.12], [10.076, 2.051, 8.717], [5.82, 3.424, 5.796], [1.562, 2.986, 10.114], [9.661, 9.668, 10.657], [4.431, 6.039, 11.137], [1.696, 7.016, 13.967], [6.456, 7.503, 5.438], [3.365, 0.977, 10.084], [9.96, 4.565, 9.699], [7.07, 8.876, 7.652], [2.922, 7.672, 14.779], [6.028, 6.024, 10.898], [6.43, 5.006, 9.698], [1.4, 7.755, 10.901], [7.032, 8.581, 11.821], [5.506, 10.113, 13.829], [3.097, 2.569, 7.829], [2.08, 8.963, 5.633], [1.762, 10.338, 6.463], [2.645, 7.499, 6.114], [8.332, 1.097, 7.113], [2.472, 10.2, 7.907], [7.482, 9.965, 5.292], [10.321, 6.966, 8.162], [2.444, 8.664, 10.076], [4.007, 6.961, 5.425], [0.44, 5.709, 9.074], [6.068, 9.094, 14.947], [2.395, 1.121, 5.708], [9.507, 10.061, 9.082], [4.089, 3.315, 10.264], [0.201, 0.15, 6.792], [9.241, 6.435, 7.041], [7.943, 5.784, 7.732], [10.386, 2.995, 10.016], [3.154, 8.936, 8.641], [3.506, 9.771, 16.53], [2.98, 2.425, 9.448], [5.884, 4.93, 5.14], [5.759, 4.163, 21.843], [5.761, 7.663, 21.837], [8.286, 0.669, 22.038], [0.52, 7.74, 19.699], [8.283, 7.668, 22.035], [4.502, 0.663, 23.421], [5.797, 0.559, 19.726], [9.752, 4.165, 23.433], [3.032, 7.66, 22.028], [2.086, 4.177, 17.295], [4.51, 9.404, 19.904], [0.512, 0.676, 21.839], [4.862, 4.212, 13.573], [3.932, 3.856, 18.931], [4.504, 4.161, 23.426], [8.287, 2.489, 18.331], [9.883, 0.825, 15.844], [5.792, 2.415, 23.801], [0.193, 7.314, 14.471], [0.508, 4.163, 21.85], [9.752, 7.666, 23.422], [8.027, 5.855, 18.015], [2.943, 5.772, 18.472], [3.353, 2.409, 23.855], [1.745, 9.405, 20.216], [9.294, 2.215, 19.997], [0.544, 9.418, 23.784], [9.264, 4.291, 17.687], [1.92, 9.414, 22.316], [0.51, 7.662, 21.839], [3.036, 0.666, 22.03], [3.353, 9.411, 23.842], [1.669, 6.038, 20.054], [0.277, 0.928, 19.693], [5.668, 4.3, 19.763], [9.967, 1.352, 17.806], [8.602, 5.921, 23.854], [9.756, 0.667, 23.424], [5.763, 0.673, 21.842], [1.916, 2.413, 22.329], [9.294, 7.232, 18.772], [5.792, 9.414, 23.788], [6.79, 4.166, 18.111], [7.168, 5.916, 22.326], [2.709, 2.386, 18.257], [8.284, 4.166, 22.047], [7.582, 3.709, 13.967], [3.354, 5.916, 23.852], [5.582, 7.665, 19.703], [7.171, 9.418, 22.325], [1.793, 2.286, 20.069], [9.802, 9.577, 19.64], [8.264, 9.208, 18.469], [6.595, 2.442, 20.112], [4.501, 7.66, 23.416], [1.916, 5.91, 22.329], [8.605, 9.416, 23.853], [2.966, 9.498, 18.554], [0.543, 5.918, 23.8], [7.168, 2.417, 22.331], [4.243, 1.101, 18.659], [9.031, 10.404, 14.222], [7.004, 9.289, 20.186], [3.263, 1.942, 16.077], [8.197, 6.2, 16.02], [9.15, 9.474, 16.65], [6.999, 5.954, 20.069], [1.726, 0.544, 18.119], [8.604, 2.416, 23.86], [5.792, 5.914, 23.793], [0.544, 2.413, 23.803], [3.033, 4.162, 22.044], [3.94, 0.091, 14.117], [4.44, 6.0, 19.898], [1.721, 7.792, 18.122], [8.31, 1.751, 13.058], [3.25, 4.069, 15.284], [1.068, 1.418, 12.904], [8.727, 8.205, 14.869], [1.434, 0.405, 15.0], [6.609, 7.528, 10.664], [4.113, 5.693, 16.493], [8.368, 2.183, 16.16], [5.276, 1.282, 11.078], [7.738, 7.856, 13.06], [4.62, 7.695, 16.03], [7.278, 0.545, 18.319], [3.036, 4.62, 11.86], [9.112, 4.11, 15.476], [6.753, 5.456, 12.221], [6.292, 0.952, 13.437], [2.611, 2.913, 12.933], [4.14, 7.689, 18.145], [6.792, 7.734, 17.979]]}, "structure_after_r2SCAN": {"cell_angstrom": [10.5, 10.5, 29.0], "elements": "Si Si O O O O O Si O O Si O O O Si O O O Si O O Si Si O O O O Si O O O O Si O Si O Si O Si O O O O O Si O Si Si Si O O Si Si O O O O O O Si O O O O O Si O Si Si O Si O O O O Hf O Hf Hf Hf O O O O O O Hf Hf Hf O O O Hf Hf Hf O O O O O Hf O O O O Hf Hf O O Hf O Hf O O O Hf Hf O O O Hf Hf O O Hf O Hf Hf O Hf O Hf O O O O O O O O O O O O O O O Dy Dy Dy Ce O O O O Ce O Ce O Ce Dy O O O O O", "tags": "0001110101000000110010010001101100011110110111111000000001011011000101102221221221121121121221121121222211112222121212121211112221221111111122221111111111111111111111", "positions_angstrom": [[7.484, 8.54, 6.104], [7.099, 0.85, 6.093], [1.597, 6.34, 5.762], [5.918, 9.422, 12.18], [2.234, 5.267, 13.826], [6.647, 2.991, 11.752], [4.735, 9.194, 8.771], [3.359, 0.529, 15.211], [6.748, 2.186, 5.226], [0.484, 0.103, 11.307], [2.865, 2.581, 6.229], [6.34, 3.605, 7.337], [8.898, 7.745, 6.151], [1.711, 3.65, 5.792], [1.023, 4.974, 6.403], [5.766, 0.5, 6.992], [1.954, 7.422, 12.365], [9.908, 2.552, 11.409], [5.43, 6.338, 5.868], [4.28, 2.982, 5.589], [6.42, 0.431, 9.517], [6.027, 9.98, 8.243], [9.657, 0.68, 7.923], [10.56, 2.487, 14.045], [5.428, 6.012, 7.483], [2.886, 7.628, 7.719], [1.308, 4.886, 8.005], [6.652, 4.208, 12.891], [1.482, 6.211, 10.219], [9.919, 5.189, 6.212], [8.372, 9.866, 11.26], [10.399, 8.165, 10.748], [6.574, 5.019, 8.12], [10.076, 2.051, 8.717], [5.82, 3.424, 5.796], [1.603, 2.982, 10.115], [9.873, 9.719, 10.595], [4.693, 6.228, 11.169], [1.752, 6.853, 13.898], [6.456, 7.503, 5.438], [3.463, 1.092, 10.136], [9.985, 4.573, 9.706], [7.07, 8.876, 7.652], [2.836, 7.65, 14.724], [6.28, 6.16, 10.851], [6.51, 5.042, 9.696], [1.449, 7.724, 10.88], [7.331, 8.684, 11.716], [5.809, 10.136, 13.697], [3.097, 2.569, 7.829], [2.08, 8.963, 5.633], [1.762, 10.338, 6.463], [2.645, 7.499, 6.114], [8.332, 1.097, 7.113], [2.472, 10.2, 7.907], [7.482, 9.965, 5.292], [10.321, 6.966, 8.162], [2.486, 8.66, 10.086], [4.007, 6.961, 5.425], [0.447, 5.719, 9.067], [6.355, 9.128, 14.81], [2.395, 1.121, 5.708], [9.58, 10.014, 9.022], [4.156, 3.471, 10.102], [0.201, 0.15, 6.792], [9.241, 6.435, 7.041], [7.943, 5.784, 7.732], [10.428, 3.007, 9.974], [3.154, 8.936, 8.641], [3.768, 9.864, 16.257], [3.039, 2.5, 9.438], [5.884, 4.93, 5.14], [6.627, 4.256, 21.613], [6.629, 7.757, 21.606], [9.154, 0.763, 21.807], [1.484, 7.806, 19.47], [9.151, 7.761, 21.804], [5.37, 0.756, 23.19], [6.659, 0.648, 19.507], [10.62, 4.259, 23.202], [3.9, 7.754, 21.797], [2.711, 4.105, 17.228], [5.384, 9.51, 19.827], [1.38, 0.77, 21.609], [5.154, 4.406, 13.478], [4.758, 3.857, 18.761], [5.372, 4.255, 23.196], [9.042, 2.592, 18.096], [10.351, 0.898, 15.59], [6.66, 2.509, 23.57], [0.226, 6.902, 14.348], [1.376, 4.257, 21.619], [10.62, 7.76, 23.191], [8.881, 5.973, 17.882], [3.608, 5.645, 18.305], [4.221, 2.502, 23.625], [2.682, 9.426, 19.971], [10.125, 2.396, 19.724], [1.412, 9.511, 23.553], [10.054, 4.39, 17.333], [2.788, 9.507, 22.086], [1.378, 7.756, 21.608], [3.904, 0.76, 21.8], [4.221, 9.505, 23.611], [2.453, 6.037, 19.905], [1.049, 1.051, 19.51], [6.484, 4.426, 19.541], [10.629, 1.267, 17.566], [9.47, 6.015, 23.624], [10.624, 0.761, 23.194], [6.631, 0.767, 21.611], [2.784, 2.507, 22.099], [10.303, 7.304, 18.474], [6.66, 9.508, 23.558], [7.625, 4.272, 17.932], [8.036, 6.009, 22.095], [3.514, 2.385, 18.095], [9.152, 4.26, 21.816], [7.857, 3.801, 13.877], [4.222, 6.01, 23.622], [6.495, 7.828, 19.424], [8.039, 9.511, 22.094], [2.616, 2.374, 19.88], [10.731, 9.633, 19.496], [9.207, 9.347, 18.292], [7.42, 2.539, 19.843], [5.369, 7.754, 23.185], [2.784, 6.004, 22.098], [9.473, 9.51, 23.622], [3.924, 9.709, 18.405], [1.41, 6.012, 23.57], [8.036, 2.511, 22.101], [5.067, 1.061, 18.355], [9.305, 10.467, 14.103], [7.899, 9.433, 19.965], [3.785, 1.992, 15.806], [8.622, 6.248, 15.895], [9.885, 9.454, 16.371], [7.84, 6.065, 19.845], [2.483, 0.644, 17.998], [9.472, 2.509, 23.629], [6.66, 6.008, 23.562], [1.412, 2.506, 23.573], [3.9, 4.256, 21.813], [4.215, 0.064, 13.854], [5.294, 6.187, 19.364], [2.862, 7.641, 17.943], [8.56, 1.815, 13.053], [3.647, 4.123, 15.157], [1.357, 1.569, 12.581], [8.917, 8.226, 14.836], [1.809, 0.594, 14.696], [6.927, 7.625, 10.548], [4.527, 5.78, 16.34], [8.944, 2.322, 15.957], [5.382, 1.382, 11.125], [8.041, 7.95, 12.941], [4.658, 7.832, 15.803], [8.095, 0.617, 18.081], [3.321, 4.736, 11.764], [9.603, 4.313, 15.181], [7.06, 5.567, 12.128], [6.53, 1.022, 13.364], [3.123, 2.878, 12.651], [5.339, 8.3, 17.688], [7.825, 7.878, 17.836]]}, "notes_on_the_results": {"known_limit": "Where our DFT code holds a lanthanide's 4f shell in the core, it uses pslibrary's PAW files with an added f projector. That projector was set by agreement with VASP, so a repeat in VASP isn't wholly independent. "}, "run_times": ["melt and quench of 2 cells with the learned potential PET-MAD, 64 runs (166 atoms): 2,069 to 6,482 s each on 4 vCPUs (AMD EPYC, Intel Xeon).", "r²SCAN relaxation in our DFT code, 128 runs (166 atoms): 449 to 12,205 s each on 16 vCPUs (AMD EPYC, Intel Xeon).", "HSE06 single point in our DFT code, 3 runs (166 atoms): 586 to 864 s each on 16 vCPUs (AMD EPYC, Intel Xeon)."]}